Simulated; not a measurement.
{"formula": "Ca2LaNi8Pt", "space_group": "R-3m", "property": "magnetocrystalline anisotropy and orbital moments", "method": {"name": "r²SCAN with spin–orbit coupling, in the projected form, by second variation, summed by tetrahedra, without the spins' canting", "program": "dft", "known_error": "On 20 ferromagnetic metals in our tests, given their measured structures and orders, it had the measured easy direction for 16 and the anisotropy constant within a factor of two for 10, but another order can reverse its sign. r²SCAN has no unique form for spins that can tilt. On 60 random magnets with small cells, in the DFT code but with smearing, older PAW data and coarser k-meshes, the spin–orbit part in its multicollinear form, which we trust less, differed from the projected form's by a median of 21%, and had the other sign for 6."}, "notes": ["These values belong to the calculated collinear order, which may well not be the real one, and another order would have others.", "With so heavy an element, second variation can be a third off a self-consistent result.", "The anisotropy is for 0 K, and includes the dipolar energy. We haven't tested the orbital moments against measurements.", "An element's sites are numbered as they come in the structure."], "caution": "The crystal's structure or ground state is in some doubt; see the notes after the results.", "structure": {"cell": {"a": 5.006, "c": 24.791}, "sites": [["Ca", "6c", 0, 0, 0.1408], ["La", "3a", 0, 0, 0], ["Ni", "6c", 0, 0, 0.3326], ["Ni", "18h", 0.1663, 0.8337, 0.2544], ["Pt", "3b", 0, 0, 0.5]], "relaxed_in": "r²SCAN", "starting_structure": "a calculated one from the Open Quantum Materials Database"}, "values": {"anisotropy_constant_MJ_per_m3": 0.14, "anisotropy_energy_meV_per_magnetic_atom": 0.02, "easy_axis": "c", "direction_is_clear_of_the_k_point_error": true, "spin_magnetisation_T": 0.16, "orbital_moments_μB": {"spins along c": {"La": -0.003, "Ni1": 0.024, "Ni2": 0.028, "Pt": 0.013}, "spins along a": {"La": -0.007, "Ni1": 0.024, "Ni2": 0.03, "Pt": 0.019}}}, "ground_state": {"method": "r²SCAN", "program": "dft", "energy_above_hull_meV_per_atom": 7, "magnetic_order": "ferromagnetic", "kind_of_order_is_decided_in_this_method": false}, "notes_on_the_results": {"notes": ["Spin–orbit coupling is added to the collinear state by second variation. In r²SCAN the spin moments within atomic spheres are Ca −0.04, La −0.07, Ni1 0.38, Ni2 0.40, Pt 0.04 μB.", "The easy axis is c. Spins at right angles to it, along a, cost 0.0197 meV per magnetic atom more, so K = 0.141 MJ/m³, to within about 0.026 from the k-points and how they are summed.", "In meV per magnetic atom, the energy along a less that along c is made of +0.0272 from spin–orbit coupling in second variation with smearing, −0.0074 from removing the smearing and −0.0001 from the dipolar fields between the atoms (without a sample's shape). Half the change in each element's spin–orbit energy is Ca −0.0010, La +0.0036, Ni +0.0012, Pt +0.0188. That splits what two elements cause together equally between them, and would add up to the first part if second order were exact.", "Orbital moments are means over a site's atoms, projected on orthogonalised (Löwdin) atomic orbitals, in second variation, and positive where parallel to the atom's spin.", "The anisotropy field 2|K|/M would be 2.22 T and the hardness 2.64, but no field, magnetic hardness or energy product is given as a value where μ₀M is under 0.2 T.", "The dipolar part is summed over the spin density of the run without spin–orbit coupling. It leaves out each atom's field on itself, taking an atom to be all the points that lie nearest to it.", "In its projected form, r²SCAN sees the spin density only along the direction that is being tested, so a tilt of the spins away from that direction has no exchange field. Symmetry lets the spins cant when they lie along some of these directions. The projected form leaves out the energy of that canting, which can exceed the whole anisotropy, and reverse its sign.", "The finest k-mesh has 2,048 points. The directions' energies are summed on it by tetrahedra, which have no smearing but converge more slowly with the k-mesh. The density, the spin and orbital moments and the elements' shares have a Gaussian smearing of 0.1 eV. The PAW data and the cutoff, of 627 eV, are the defaults of the DFT code.", "The remaining notes are on the crystal's structure and ground state.", "The magnetic order is undecided, since the lowest states are too close to rank with confidence. DFT often gives a metal weak moments that the real one lacks, so this one's may not be real."]}, "run_times": {"this_property": ["r²SCAN single point (12 atoms, 256 k-points, spin-polarised): 49 s on 4 vCPUs (Intel Xeon).", "NumPy and SciPy, dipolar sum over the spin density: 9 s on 4 vCPUs (Intel Xeon).", "r²SCAN single point with force-theorem magnetic anisotropy, continued from the converged state (12 atoms, 256 k-points, 2,048-point k-mesh for the non-self-consistent bands, spin-polarised): 6.2 min on 4 vCPUs (Intel Xeon).", "Together these used 29 vCPU-minutes."]}}